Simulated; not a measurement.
{"formula": "Y2CSe", "space_group": "R-3m", "property": "band gap", "method": {"name": "HSE06, without phonons or spin–orbit coupling, but for the values that name the coupling", "program": "dft"}, "notes": ["The change that spin–orbit coupling makes to the gap is from HSE06 made self-consistent with it.", "In our tests on 16 gaps under 4 eV, HSE06 with the coupling was 0.2 eV narrower than measured on average, and it can be 1 eV narrower in an ionic crystal.", "Coordinates of k are in the reciprocal axes of the conventional cell."], "values": {"band_gap_eV": 0.37, "gap_type": "indirect", "valence_top_at": "Γ", "conduction_bottom_at": "zone-boundary point k = (0, 0.5, 1)", "least_direct_gap_eV": 0.85, "least_direct_gap_at": "zone-boundary point k = (0, 0.5, 1)", "band_gap_with_spin_orbit_eV": 0.29, "least_direct_gap_with_spin_orbit_eV": 0.84}, "structure": {"cell": {"a": 3.77, "c": 19.7}, "sites": [["Y", "6c", 0, 0, 0.2658], ["C", "3a", 0, 0, 0], ["Se", "3b", 0, 0, 0.5]], "relaxed_in": "r²SCAN", "starting_structure": "a calculated one from the Alexandria database"}, "ground_state": {"method": "r²SCAN", "program": "dft", "energy_above_hull_meV_per_atom": 0, "band_gap_eV": 0.1, "magnetic_order": "none"}, "notes_on_the_results": {"on_the_method": {"known_error": "In our tests on 27 semiconductors to which it gave under 1 eV, HSE06 missed the measured gap by 0.2 eV on average."}}, "run_times": {"this_property": ["HSE06 single point with band energies, 2 runs (4 atoms, 196 k-points): 10 s (bands at 5 k-points) and 13 s (bands at 1 k-point) on 16 vCPUs (AMD EPYC).", "r²SCAN+SOC single point with band energies (4 atoms, 432 k-points, with a search for the band edges over many further k-points): 8 s on 16 vCPUs (AMD EPYC).", "HSE06+SOC single point with band energies, 2 runs (4 atoms, 196 k-points): 76 s (bands at 1 k-point) and 1.7 min (bands at 5 k-points) on 16 vCPUs (AMD EPYC).", "Together these used 56 vCPU-minutes."]}}